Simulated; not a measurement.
{"formula": "BaPuTi2O6", "space_group": "P4/mmm", "property": "magnetic ground state among collinear orders", "method": {"name": "r²SCAN+U (U = 1 eV on Pu and 1.4 eV on Ti)", "program": "dft", "known_error": "Our tests don't give its error for the magnetic order of a compound of Np or Pu, and it can choose the wrong order, or give one to a crystal that really has none."}, "notes": ["The moments are spins alone, and a site's is that within a sphere whose radius is about 0.4 of its atom's shortest bond.", "A label such as O2 counts that element's sites, in the structure's order.", "The values with spin–orbit coupling rest on a further run, with no atom moved and the spins started along c. All the others leave it out. A small change in an actinide's spin doesn't show that the coupling matters little.", "The polarisation is averaged over about 0.1 eV.", "The moments on plutonium are the spins alone, without the orbital moment, which opposes the spin and is usually as large or larger. The real moments on plutonium, and their order, may be quite different, or they may vanish. With five 5f electrons plutonium's real moment is about 1 μB at most, and with six it is zero, so a larger spin here doesn't mean a larger real moment."], "caution": "Some of these results are doubtful; see the notes after them.", "structure": {"cell": {"a": 3.968, "c": 7.871}, "sites": [["Ba", "1a", 0, 0, 0], ["Pu", "1b", 0, 0, 0.5], ["Ti", "2h", 0.5, 0.5, 0.2548], ["O", "1c", 0.5, 0.5, 0], ["O", "1d", 0.5, 0.5, 0.5], ["O", "4i", 0, 0.5, 0.2699]], "relaxed_in": "r²SCAN+U (U = 1 eV on Pu and 1.4 eV on Ti)", "starting_structure": "a calculated one from the Open Quantum Materials Database"}, "values": {"magnetic_order": "ferromagnetic", "kind_of_order_is_decided_in_this_method": true, "net_moment_μB_per_formula_unit": 6.0, "magnetisation_T": 0.56, "site_moments_μB": {"Pu": 4.8, "Ti": 0.32, "O2": -0.04, "O3": -0.04}, "spin_polarisation_at_fermi_level_percent": 100, "whole_band_gap_of_the_insulating_spin_eV": 3.54, "with_spin_orbit": {"sizes_of_spin_moments_μB": {"Pu": 4.6, "Ti": 0.34}, "net_spin_moment_μB_per_formula_unit": 5.85}, "without_it_on_the_same_k_points": {"sizes_of_spin_moments_μB": {"Pu": 4.79, "Ti": 0.32}, "net_spin_moment_μB_per_formula_unit": 6.0}, "list_of_orders": [{"order": "parallel spins", "energy_meV_per_magnetic_atom": 0}, {"order": "parallel spins on Pu with Ti opposed", "energy_meV_per_magnetic_atom": 4.2}, {"order": "spins opposed in none of the Pu–Pu pairs at 3.95 Å, half at 3.99 Å, half at 5.61 Å and all at 7.88 Å", "energy_meV_per_magnetic_atom": 6.6}, {"order": "spins opposed in none of the Pu–Pu pairs at 3.95 Å, none at 3.99 Å, none at 5.61 Å and all at 7.88 Å", "energy_meV_per_magnetic_atom": 39}, {"order": "spins opposed in none of the Pu–Pu pairs at 3.95 Å, all at 3.99 Å, all at 5.61 Å and none at 7.88 Å", "energy_meV_per_magnetic_atom": 40}]}, "ground_state": {"method": "r²SCAN+U", "program": "dft", "energy_above_hull_meV_per_atom": 18}, "notes_on_the_results": {"notes": ["By their coarse meshes of k-points, the list's energies can be several meV off.", "The pairs that O bridges at over 140° are Ti–O–Ti at 3.86 to 4.01 Å (173 to 180°); and Pu–O–Pu at 5.61 Å (180°).", "This is the lowest state found from 17 collinear starts. The list's distances and energies, per Pu, are from rougher runs with fewer k-points, on the structure relaxed from parallel spins. With the two compared states relaxed and with the full k-points, the best other state lies 4.6 meV per Pu higher. The best other state turns over less often than the simplest orders do, as with two layers up and two down, or unevenly, as with one spin in four. Against parallel spins, the lowest of the simplest lies at +27 meV per Pu with the full k-points. The list leaves out further states, from +48 up.", "An order of the f orbitals strains the crystal by up to 0.5% and shifts atoms by up to 0.02 Å, which is averaged out in the structure that is given. Before that averaging, Pu has 12 O (4 at 2.67, 4 at 2.70 and 4 at 2.81 Å).", "The electrons with a U may settle in several states, and this is the lowest that a search found in this cell. The orbitals with a U have less symmetry than the starting structure, and the atoms were free to follow. A run that starts from free atoms' orbitals, with high parallel spins, ends instead in another metallic state. That lies 17 meV per atom above the lowest state that a search of the orbitals finds, with both on a starting guess that a learned potential had relaxed and DFT hadn't.", "It is a half-metal, with its gap in the minority spin.", "The crystal comes out as a metal with its U, which suits insulators: a U favours moments, and an order of charges or orbitals that would open a gap can be missed.", "Spin–orbit coupling takes the ground state's density of states at the Fermi level from 0.34 to 0.25 per eV per atom."]}}